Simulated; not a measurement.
{"material": "amorphous SiO₂/largely crystalline HfO₂ with an oxide layer of 75% Ga and 25% C", "family": "dipole layers between amorphous silica and largely crystalline hafnia", "design": {"dopant": "C", "codopant": "Ga", "share": 75}, "added_cations_1e14_per_cm2": {"C": 1.81, "Ga": 5.44}, "method": "Learned potentials made this structure. NEP89 quenched the two films, and PET-MAD relaxed them, and then, with every mass set to 25 u, melted the middle of the stack at 5000 K, held it at 3200 K for 4.5 ps, cooled it to 1400 K in 9 ps and then to 100 K, and relaxed it. r²SCAN at 500 eV (PAW, Γ point, dipole correction) then relaxed it for up to 12 steps, towards 0.12 eV/Å. Atoms tagged 0 stayed where the potentials put them, and those tagged 2 moved as one body. The undoped stacks' and crystalline oxides' values were calculated beforehand in the DFT code, with the same PAW files. A threshold shift is the vacuum step of a blank, which is the same stack with a layer of HfO₂, less this stack's. In trials with C alone, no chain of bonds joined the silica to the hafnia in 12 of 16 cells. The shift of such a cell is that of two separate faces with the oxide between them, and not of a bonded gate stack. About half of the carbon was free CO₂.", "check_against_measurements": "This method missed its check: for six elements, differences between mean shifts were 0.32 V off, where 0.25 was allowed and predicting no change gives 0.44. That supports a large change's direction, and not its size. The other quantities are unchecked. No measured shift was compared for C. No measured shift was compared for Ga.", "limits": "There is no silicon channel, gate metal or fixed charge, and the layer was put at the interface by hand. The potentials have no explicit long-range electrostatics. PET-MAD's energies favour large dipoles more than r²SCAN's do, so it probably exaggerates differences between layers. The slab's free faces can set its gap. The melt's height is fixed by an assumed volume for each oxide, which the added thickness mostly repeats.", "note": "This is one small glass. Its step scatters from glass to glass by 0.6 to 1.2 V, depending on the layer, so only the mean of many is a prediction. A state's shares are as the DFT code divides it among the atoms, and another division would give other shares.", "zero_of_the_shifts": "The blank only adds HfO₂ to HfO₂, which should shift nothing, yet its vacuum step lies 0.26 ± 0.05 V from that of the stack with no layer, for an unknown cause. So the zero of these shifts is unsure by about that much, and those from the blank were mostly more negative than the measured ones.", "threshold_shift_of_all_cells_V": {"mean": 0.051, "standard_error": 0.082, "cells": 126, "mean_from_the_stack_with_no_layer": 0.314}, "r2SCAN": {"vacuum_step_hafnia_less_silica_eV": -1.905, "slab_gap_eV": 3.989, "highest_filled_state_shares": {"O": 0.96, "Si": 0.02, "Hf": 0.01, "Ga": 0.01, "C": 0.0}, "lowest_empty_state_shares": {"O": 0.39, "Si": 0.0, "Hf": 0.6, "Ga": 0.01, "C": 0.0}, "threshold_shift_V": 0.477, "largest_force_left_eV_per_angstrom": 0.161, "dopants": {"C": {"effective_coordination_number": 2.49, "oxygen_bond_angstrom": 1.218, "share_of_its_oxygens_on_Si": 0.0, "share_of_its_oxygens_on_Hf": 0.2}, "Ga": {"effective_coordination_number": 3.97, "oxygen_bond_angstrom": 1.849, "share_of_its_oxygens_on_Si": 0.38, "share_of_its_oxygens_on_Hf": 0.71}}, "Si_O_Si_bridges": 40, "oxygens_on_one_Si": 16, "O_O_bonds": 0}, "structure_from_the_learned_potentials": {"cell_angstrom": [10.5, 10.5, 29.0], "elements": "O Si Si Si O O O Si O O O Si Si O Si O Si Si Si O Si O O Si O O O Si Si O O O O O Si O O Si O O Si O O O O Si O O Si O O O O Si O Si O O O Si Si O O Si O O O O O O O O O O O O O O O Hf O O O Hf O O O Hf O O Hf O Hf O O O O Hf O O O Hf O O Hf O O Hf Hf Hf O O O Hf O Hf O O O O O Hf Hf Hf Hf O O O Hf Hf O O Hf O O O Hf Hf Hf O Hf O O O O Ga O O Ga O O O Ga C O O O O Ga Ga O Ga O C O", "tags": "001111000001101110010001101001100011101001111100110101001111100011011110122121111112121212212111211222211221211221212212121221111222122211212221111111111111111111111", "positions_angstrom": [[3.377, 3.662, 5.903], [4.443, 4.417, 6.886], [7.205, 6.638, 9.063], [3.47, 0.65, 12.37], [8.991, 0.529, 13.233], [5.439, 3.281, 14.907], [4.053, 10.207, 8.351], [3.452, 9.07, 7.348], [10.32, 10.194, 5.716], [0.429, 7.787, 6.999], [9.6, 4.135, 7.214], [5.114, 8.701, 11.989], [4.876, 10.413, 9.737], [0.727, 4.237, 5.259], [5.928, 4.808, 14.514], [4.029, 0.732, 10.86], [6.362, 9.906, 15.883], [1.226, 7.245, 8.348], [0.24, 4.218, 8.333], [5.18, 8.715, 15.583], [5.361, 7.169, 6.831], [0.87, 9.965, 8.171], [9.397, 2.346, 5.225], [9.547, 8.573, 10.115], [0.82, 1.447, 9.809], [4.699, 8.564, 6.444], [8.151, 2.563, 10.629], [9.644, 3.925, 5.627], [10.428, 0.563, 8.846], [5.014, 7.144, 12.289], [9.333, 10.131, 9.587], [4.219, 6.012, 6.764], [7.773, 5.666, 7.858], [6.551, 6.678, 5.839], [1.441, 2.116, 11.119], [3.961, 1.608, 13.529], [10.055, 4.034, 9.761], [0.819, 9.331, 6.671], [5.644, 0.733, 15.262], [2.749, 7.837, 8.186], [1.814, 3.294, 6.105], [8.327, 7.704, 9.472], [1.902, 0.942, 12.153], [3.884, 9.549, 12.874], [2.841, 10.5, 15.644], [5.5, 5.76, 11.58], [6.019, 4.172, 6.494], [0.948, 5.666, 8.444], [6.626, 1.984, 10.753], [6.294, 0.725, 9.707], [9.992, 1.498, 7.593], [9.492, 8.634, 11.704], [1.41, 1.772, 5.695], [4.067, 3.77, 10.026], [2.364, 9.515, 6.22], [7.235, 5.285, 6.349], [6.455, 9.377, 12.48], [2.688, 3.076, 10.608], [0.442, 7.866, 9.645], [9.389, 3.513, 11.152], [8.742, 3.198, 17.947], [4.112, 3.984, 8.411], [5.928, 7.349, 8.359], [10.37, 1.303, 6.011], [6.674, 5.941, 10.455], [0.191, 2.821, 11.869], [1.483, 3.366, 7.703], [6.401, 1.554, 12.266], [4.958, 8.936, 10.41], [8.882, 4.595, 12.21], [4.174, 5.181, 10.837], [8.346, 4.826, 5.232], [9.883, 6.194, 15.159], [3.471, 5.285, 21.957], [10.47, 0.034, 21.954], [8.294, 8.973, 19.401], [6.97, 7.812, 21.767], [7.511, 4.983, 14.997], [5.312, 1.133, 20.076], [3.894, 8.044, 19.522], [7.723, 4.492, 18.16], [9.944, 6.637, 17.928], [1.85, 1.317, 20.139], [10.471, 3.811, 23.343], [8.496, 6.451, 20.159], [8.719, 2.518, 23.714], [1.683, 5.397, 17.082], [1.72, 1.148, 22.237], [3.464, 1.633, 17.608], [5.22, 7.77, 23.722], [3.471, 3.81, 23.34], [2.071, 2.937, 15.459], [5.222, 1.147, 22.237], [9.527, 3.738, 16.603], [0.548, 1.434, 17.528], [7.718, 9.536, 15.145], [3.469, 2.559, 21.753], [3.706, 1.927, 15.566], [5.649, 8.941, 19.675], [1.724, 4.958, 23.774], [3.47, 0.032, 21.951], [8.72, 6.403, 22.254], [1.72, 2.517, 23.708], [7.947, 7.186, 13.497], [1.139, 6.904, 15.968], [8.721, 10.214, 23.771], [10.471, 5.287, 21.961], [6.653, 4.618, 19.915], [10.47, 9.067, 23.349], [10.102, 8.025, 19.503], [10.249, 1.455, 14.75], [5.221, 2.516, 23.709], [10.463, 2.563, 21.756], [8.215, 9.055, 13.198], [5.221, 4.956, 23.772], [0.996, 5.053, 18.85], [10.462, 7.814, 21.768], [8.718, 7.771, 23.729], [2.511, 7.548, 14.734], [6.969, 2.56, 21.754], [4.009, 7.159, 17.822], [8.72, 1.15, 22.239], [6.948, 0.232, 19.242], [5.223, 6.399, 22.25], [6.972, 3.81, 23.342], [4.997, 5.836, 15.279], [6.471, 10.13, 17.455], [0.963, 6.002, 12.704], [8.486, 5.856, 16.692], [3.471, 9.066, 23.346], [6.973, 5.286, 21.959], [1.722, 10.213, 23.768], [10.482, 1.387, 19.522], [5.22, 10.212, 23.769], [1.718, 7.771, 23.721], [8.722, 4.958, 23.775], [3.623, 2.329, 19.491], [1.854, 10.294, 17.523], [6.971, 9.065, 23.348], [8.15, 2.146, 14.538], [1.721, 6.4, 22.251], [6.972, 0.032, 21.954], [3.468, 7.81, 21.766], [2.366, 3.893, 19.424], [5.596, 6.32, 20.081], [8.785, 5.648, 13.638], [5.149, 3.682, 19.422], [1.428, 6.729, 19.931], [5.28, 7.066, 16.56], [2.268, 7.629, 11.699], [8.662, 0.977, 20.221], [9.947, 3.425, 19.076], [7.031, 7.696, 19.83], [9.111, 1.37, 14.164], [5.95, 4.862, 12.873], [7.95, 1.843, 18.041], [3.012, 9.606, 18.912], [5.494, 3.08, 10.359], [6.354, 1.89, 13.993], [0.417, 2.586, 16.027], [0.29, 9.851, 19.089], [3.505, 9.025, 14.755], [6.997, 6.981, 17.247], [1.618, 6.821, 12.2], [1.053, 8.627, 16.863]]}, "structure_after_r2SCAN": {"cell_angstrom": [10.5, 10.5, 29.0], "elements": "O Si Si Si O O O Si O O O Si Si O Si O Si Si Si O Si O O Si O O O Si Si O O O O O Si O O Si O O Si O O O O Si O O Si O O O O Si O Si O O O Si Si O O Si O O O O O O O O O O O O O O O Hf O O O Hf O O O Hf O O Hf O Hf O O O O Hf O O O Hf O O Hf O O Hf Hf Hf O O O Hf O Hf O O O O O Hf Hf Hf Hf O O O Hf Hf O O Hf O O O Hf Hf Hf O Hf O O O O Ga O O Ga O O O Ga C O O O O Ga Ga O Ga O C O", "tags": "001111000001101110010001101001100011101001111100110101001111100011011110122121111112121212212111211222211221211221212212121221111222122211212221111111111111111111111", "positions_angstrom": [[3.377, 3.662, 5.903], [4.443, 4.417, 6.886], [7.211, 6.637, 9.05], [3.52, 0.516, 12.337], [9.175, 0.327, 13.192], [5.707, 3.095, 14.826], [4.053, 10.207, 8.351], [3.452, 9.07, 7.348], [10.32, 10.194, 5.716], [0.429, 7.787, 6.999], [9.6, 4.135, 7.214], [5.178, 8.608, 11.948], [4.93, 10.337, 9.709], [0.727, 4.237, 5.259], [6.13, 4.638, 14.418], [4.1, 0.637, 10.848], [6.606, 9.714, 15.793], [1.226, 7.245, 8.348], [0.24, 4.218, 8.333], [5.409, 8.538, 15.499], [5.361, 7.169, 6.831], [0.87, 9.965, 8.171], [9.397, 2.346, 5.225], [9.564, 8.558, 10.09], [0.862, 1.421, 9.79], [4.699, 8.564, 6.444], [8.229, 2.451, 10.515], [9.644, 3.925, 5.627], [10.428, 0.563, 8.846], [5.088, 7.057, 12.28], [9.347, 10.124, 9.602], [4.219, 6.012, 6.764], [7.773, 5.666, 7.858], [6.551, 6.678, 5.839], [1.502, 2.043, 11.111], [4.077, 1.425, 13.491], [10.109, 3.994, 9.766], [0.819, 9.331, 6.671], [5.928, 0.538, 15.124], [2.749, 7.837, 8.186], [1.814, 3.294, 6.105], [8.327, 7.71, 9.463], [1.96, 0.846, 12.121], [3.93, 9.409, 12.822], [3.091, 10.316, 15.65], [5.567, 5.677, 11.56], [6.019, 4.172, 6.494], [0.948, 5.666, 8.444], [6.696, 1.902, 10.683], [6.35, 0.634, 9.66], [9.992, 1.498, 7.593], [9.591, 8.55, 11.678], [1.41, 1.772, 5.695], [4.116, 3.701, 10.011], [2.364, 9.515, 6.22], [7.235, 5.285, 6.349], [6.507, 9.291, 12.475], [2.751, 2.997, 10.613], [0.459, 7.864, 9.636], [9.438, 3.394, 11.106], [9.074, 2.984, 17.748], [4.112, 3.984, 8.411], [5.928, 7.349, 8.359], [10.37, 1.303, 6.011], [6.71, 5.898, 10.422], [0.237, 2.73, 11.862], [1.483, 3.366, 7.703], [6.536, 1.486, 12.208], [5.028, 8.856, 10.372], [8.871, 4.444, 12.155], [4.232, 5.092, 10.849], [8.346, 4.826, 5.232], [10.095, 6.093, 15.001], [3.978, 5.03, 21.793], [10.977, -0.221, 21.79], [8.852, 8.715, 19.146], [7.476, 7.557, 21.603], [7.718, 4.819, 14.88], [5.796, 0.921, 19.919], [4.445, 7.844, 19.436], [8.002, 4.234, 17.915], [10.289, 6.37, 17.68], [2.371, 1.077, 19.98], [10.978, 3.556, 23.179], [8.869, 6.058, 19.964], [9.226, 2.262, 23.55], [2.025, 5.186, 16.909], [2.227, 0.892, 22.072], [3.845, 1.424, 17.53], [5.726, 7.514, 23.558], [3.978, 3.554, 23.175], [2.392, 2.769, 15.357], [5.729, 0.891, 22.073], [9.872, 3.527, 16.426], [0.964, 1.345, 17.461], [7.976, 9.296, 15.102], [3.976, 2.303, 21.589], [4.016, 1.765, 15.475], [6.213, 8.716, 19.564], [2.231, 4.702, 23.609], [3.977, -0.224, 21.787], [9.227, 6.148, 22.09], [2.226, 2.262, 23.543], [7.99, 7.015, 13.347], [1.309, 6.735, 15.996], [9.228, 9.958, 23.606], [10.978, 5.032, 21.797], [7.152, 4.445, 19.761], [10.976, 8.811, 23.185], [10.753, 7.959, 19.075], [10.532, 1.182, 14.681], [5.727, 2.261, 23.545], [10.97, 2.307, 21.592], [8.282, 8.893, 13.129], [5.728, 4.701, 23.608], [1.337, 4.844, 18.683], [10.968, 7.558, 21.604], [9.225, 7.515, 23.565], [2.595, 7.488, 14.753], [7.476, 2.305, 21.59], [4.367, 6.923, 17.764], [9.227, 0.895, 22.075], [7.424, 0.017, 19.092], [5.73, 6.143, 22.086], [7.479, 3.554, 23.178], [5.202, 5.648, 15.209], [6.739, 9.959, 17.353], [0.917, 5.923, 12.438], [8.737, 5.639, 16.536], [3.977, 8.81, 23.182], [7.479, 5.03, 21.795], [2.228, 9.957, 23.604], [10.962, 1.382, 19.461], [5.726, 9.957, 23.604], [2.225, 7.515, 23.557], [9.229, 4.703, 23.61], [4.102, 2.173, 19.382], [2.324, 10.208, 17.615], [7.478, 8.809, 23.184], [8.459, 1.979, 14.504], [2.228, 6.144, 22.087], [7.478, -0.223, 21.79], [3.975, 7.555, 21.601], [2.644, 3.607, 19.272], [6.056, 6.119, 19.952], [8.963, 5.558, 13.52], [5.578, 3.535, 19.333], [1.827, 6.501, 19.722], [5.579, 6.874, 16.459], [2.383, 7.487, 11.554], [9.161, 0.778, 20.054], [10.205, 3.308, 18.94], [7.591, 7.454, 19.645], [9.382, 1.156, 14.115], [6.047, 4.732, 12.797], [8.314, 1.614, 17.878], [3.545, 9.406, 18.87], [5.541, 2.982, 10.299], [6.692, 1.736, 13.934], [0.753, 2.363, 15.894], [0.781, 9.85, 19.061], [3.71, 8.868, 14.709], [7.305, 6.797, 17.14], [1.648, 6.716, 11.996], [1.355, 8.346, 17.22]]}, "run_times": ["melt and quench of 2 cells with the learned potential PET-MAD, 64 runs (165 atoms): 2,053 to 5,381 s each on 4 vCPUs (AMD EPYC, Intel Xeon).", "r²SCAN relaxation, 126 runs (165 atoms): 139 to 1,157 s each on 16 vCPUs (AMD EPYC, Intel Xeon).", "HSE06 single point, 4 runs (165 atoms): 400 to 751 s each on 16 vCPUs (AMD EPYC, Intel Xeon)."]}